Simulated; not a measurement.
{"material": "amorphous Nb₇₀Si₂₂Ta₈ oxide", "nominal_atomic_percent": {"Nb": 20.65, "O": 70.5, "Si": 6.49, "Ta": 2.36}, "how_its_cells_were_made": "The learned potential PET-MAD-S 1.6 cooled 6 melts of about 100 atoms (starting temperature 3400 to 4000 K) at 75 to 89 K/ps, with its pressure corrected to DFT's, to 45% of their starting temperature, and then to 300 K in a few ps. VASP, in r²SCAN+rVV10 without spin, then relaxed each glass's atoms and volume at 0 K. Springs kept the hot anions from pairing. So fast a quench leaves more disorder than a real glass has, and the composition may really crystallise or unmix.", "cell": "Number 4 of 6. One cell's values scatter about the glass's.", "atoms_in_the_cell": {"Nb": 22, "O": 72, "Si": 6, "Ta": 2}, "structure": {"method": "A learned potential's quench, last relaxed in r²SCAN+rVV10 by our DFT code.", "cubic_cell_side_angstrom": 11.12, "positions_angstrom": {"Nb": [[5.93, 3.95, 6.56], [7.77, 7.33, 7.3], [4.53, 1.01, 5.02], [5.3, 2.04, 9.09], [1.34, 8.26, 0.04], [10.79, 0.93, 2.98], [10.53, 4.8, 7.69], [2.2, 6.1, 8.56], [8.83, 4.78, 4.89], [1.81, 2.97, 9.31], [11.07, 6.06, 2.63], [3.05, 10.84, 2.01], [9.51, 8.83, 4.34], [10.58, 3.51, 0.24], [5.3, 2.69, 1.8], [6.37, 9.58, 5.3], [7.64, 0.05, 2.65], [9.32, 10.15, 10.44], [1.68, 7.92, 5.18], [5.5, 5.76, 9.35], [6.02, 9.43, 9.22], [1.28, 2.67, 5.93]], "O": [[6.68, 5.61, 7.23], [1.52, 5.22, 2.09], [11.1, 9.3, 10.54], [7.15, 2.66, 8.54], [4.57, 5.95, 10.91], [11.04, 8.73, 5.44], [3.36, 2.05, 8.86], [0.6, 6.52, 4.32], [4.97, 10.67, 6.13], [8.89, 3.0, 10.59], [10.51, 3.77, 6.09], [2.91, 4.6, 9.67], [6.53, 4.16, 1.91], [1.54, 6.33, 10.52], [1.48, 3.6, 0.12], [3.96, 6.51, 8.25], [10.04, 4.56, 3.51], [10.22, 11.11, 8.92], [5.34, 2.15, 6.59], [6.06, 0.06, 4.01], [5.57, 0.24, 9.18], [4.43, 9.45, 2.18], [3.02, 7.11, 1.38], [6.55, 1.18, 1.69], [7.96, 8.11, 5.48], [7.76, 10.2, 9.4], [7.57, 3.54, 5.58], [3.85, 3.91, 1.44], [7.42, 9.27, 2.17], [0.37, 1.65, 4.58], [7.52, 5.63, 3.81], [4.17, 9.32, 8.7], [5.42, 2.54, 10.8], [3.15, 6.54, 4.22], [0.95, 1.41, 10.12], [6.13, 8.81, 11.04], [4.98, 2.4, 3.63], [2.05, 4.11, 4.93], [8.86, 1.31, 3.26], [2.84, 1.76, 5.89], [0.38, 7.6, 1.52], [5.27, 6.38, 2.68], [4.52, 4.74, 5.59], [10.19, 5.11, 0.94], [8.84, 4.66, 8.48], [1.2, 0.27, 2.14], [11.03, 3.86, 9.36], [2.31, 6.3, 6.41], [2.46, 9.65, 0.51], [8.96, 11.11, 0.83], [1.97, 8.1, 9.06], [9.08, 7.83, 8.27], [3.87, 1.16, 1.36], [1.78, 10.62, 8.46], [1.6, 4.13, 7.6], [5.3, 8.4, 4.46], [2.49, 8.94, 6.59], [7.35, 6.71, 1.3], [5.06, 4.06, 8.34], [9.53, 7.4, 3.24], [8.74, 8.46, 0.03], [2.36, 8.78, 3.7], [0.29, 6.38, 7.96], [0.77, 1.77, 7.69], [6.93, 4.78, 10.12], [8.1, 10.26, 4.53], [9.22, 5.98, 6.28], [10.22, 10.2, 3.21], [3.29, 0.21, 3.89], [10.66, 2.32, 1.67], [6.48, 7.38, 8.99], [6.6, 9.05, 7.27]], "Si": [[6.7, 5.71, 2.4], [7.39, 8.28, 0.87], [3.04, 5.34, 5.3], [0.58, 0.53, 8.78], [2.65, 9.3, 8.17], [7.96, 3.71, 9.47]], "Ta": [[2.8, 5.22, 0.59], [4.01, 7.77, 2.88]]}}, "density": {"method": "The volume that VASP's r²SCAN+rVV10 gave after the learned potential's quench.", "known_error": "It was 4% from the measured density (root mean square) in 45 oxide glasses and dense films.", "g_per_cm3": 4.5}, "thermal_conductivity": {"method": "Calculated by the harmonic theory of Allen and Feldman, in r²SCAN+rVV10 without spin, by our plane-wave PAW DFT code. That relaxed the cell's atoms again at its volume, to 0.003 eV/Å, and found its force constants by perturbation theory, at 500 eV and Γ. They were interpolated to 4×4×4 wavevectors, with the long-ranged forces of the Born charges. A mode's diffusivity sums its couplings to the others by the heat flux, and we gave that sum's delta function a Gaussian's standard deviation of 1.2 meV, which is four spacings of the lower half of the modes. The modes have Bose–Einstein statistics, and the structure is frozen at every temperature. Anharmonicity, the long free paths of sound waves, any electrons' heat and a film's interfaces are left out.", "known_error": "It usually reads low, and it failed its check on films. For about 55 bulk oxide glasses at room temperature, it gave a median 0.8 of the measured value, and 0.65 to 1.1 for eight in ten. About a quarter of those were measured as diffusivities, which we multiplied by our own heat capacities. For 19 oxide and nitride films the median was 0.8 too, but that range was 0.5 to 1.6, and it predicted the changes between one laboratory's films no better than assuming none. In–Zn and In–Ga–Zn oxides read 0.45 to 0.75, and no oxide of Hf or Zr could be checked. Other temperatures are nearly unchecked, and the cold values can be much lower still, as Si₃N₄'s was at 100 K.", "at_300_k_w_per_m_k": 0.823, "along_x_y_and_z_at_300_k_w_per_m_k": [0.898, 0.815, 0.756], "by_temperature_w_per_m_k": {"100 K": 0.41, "150 K": 0.568, "200 K": 0.68, "250 K": 0.762, "300 K": 0.823, "400 K": 0.905, "500 K": 0.953, "600 K": 0.984}}, "dielectric_response": {"method": "Perturbation theory in r²SCAN+rVV10 by our DFT code, on a shifted 2×2×2 mesh, with the ions' part from the harmonic modes at Γ. One soft mode can dominate that part in a cell.", "known_error": "These weren't themselves checked against measurements. In 356 oxide cells both constants were a median 2% above those of a method in VASP, whose static constant erred by about 25% against measured oxides. That one was 1.6 to 1.8 times too high for five of nine films with much La or Zr, and only 0.4 to 0.6 of the four highest measured constants, those of Nb₂O₅, SrTa₂O₆, LaLuO₃ and a bismuth borate.", "electronic_dielectric_constant": 4.38, "static_dielectric_constant": 20.8, "mean_born_charges_e": {"Nb": 6.21, "O": -2.43, "Si": 4.12, "Ta": 6.69}}, "run_times": ["r²SCAN+rVV10 relaxation, perturbation theory with a field and Allen–Feldman sums in our DFT code (102 atoms): 561 s on 16 vCPUs (AMD EPYC)."]}